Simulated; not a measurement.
{"formula": "HfCuZn2", "space_group": "F-43m", "property": "Bader charges", "method": {"name": "r²SCAN, with Bader's analysis of the density", "program": "our DFT code", "known_error": "In our tests on over 100 crystals, our DFT code's and VASP's mean charges of an element differed by 0.01 e in the median, and by about 0.3 e at most, in perchlorates, where our DFT code's match a calculation with all the electrons."}, "notes": ["Sites are numbered by element in the order of the structure's list, and are given only where an element's atoms differ by 0.05 e or more.", "A Bader charge is not an oxidation state: in a salt it's usually smaller, and in an alloy it also counts how the atoms share the space.", "Our own script averages the atoms' charges, and gives any maximum of the density on a bond between two like atoms of a non-metal or metalloid to those atoms.", "Electrons between the atoms, as in an electride, count as an atom's unless the density has a maximum there.", "The values leave out spin–orbit coupling."], "structure": {"cell": {"a": 6.201}, "sites": [["Hf", "4a", 0, 0, 0], ["Cu", "4c", 0.25, 0.25, 0.25], ["Zn", "4b", 0.5, 0.5, 0.5], ["Zn", "4d", 0.75, 0.75, 0.75]], "relaxed_in": "r²SCAN", "starting_structure": "a calculated one from the Open Quantum Materials Database"}, "values": {"mean_charges_e": {"Hf": 1.43, "Cu": -0.77, "Zn": -0.33}, "charges_of_unlike_sites_e": {"Zn1": -0.1, "Zn2": -0.56}, "mean_basin_volumes_Å3": {"Hf": 14.2, "Cu": 15.6, "Zn": 14.9}}, "ground_state": {"method": "r²SCAN", "program": "our DFT code", "energy_above_hull_meV_per_atom": 69, "magnetic_order": "none"}, "run_times": {"this_property": ["Our DFT code, r²SCAN single point with Bader charges (4 atoms, 15×15×15 k-mesh): 36 s on 4 vCPUs (Intel Xeon)."]}}